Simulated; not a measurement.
{"formula": "Ba5Mg2Sb5F", "space_group": "Cmcm", "property": "refractive index and optical absorption", "method": {"name": "r²SCAN+rVV10 by independent particles, moved to HSE06's gap, without excitons, local fields, phonons or spin–orbit coupling", "program": "dft"}, "caution": "Some of these results are doubtful; see the notes after them.", "values": {"refractive_index_at_589_nm": null, "onset_of_direct_absorption_at_1_per_μm_eV": null}, "structure": {"cell": {"a": 4.954, "b": 23.25, "c": 15.421}, "sites": [["Ba", "4a", 0, 0, 0], ["Ba", "4c", 0, 0.0948, 0.25], ["Ba", "4c", 0, 0.8997, 0.25], ["Ba", "8f", 0, 0.2764, 0.6199], ["Mg", "8f", 0, 0.3657, 0.0894], ["Sb", "4c", 0, 0.293, 0.25], ["Sb", "8f", 0, 0.1493, 0.0052], ["Sb", "8f", 0, 0.4893, 0.1584], ["F", "4c", 0, 0.649, 0.25]], "relaxed_in": "r²SCAN+rVV10", "starting_structure": "a guess, made by putting other elements into another crystal's structure, and relaxing or resizing it with learned potentials"}, "ground_state": {"method": "r²SCAN+rVV10", "program": "dft", "energy_above_hull_meV_per_atom": 0, "magnetic_order": "none"}, "notes_on_the_results": {"notes": ["The unshifted direct gap is under 0.15 eV. The dipoles grow as one over that gap, and a shift doesn't shrink them, so the absorption near the edge can be far too high. So none of the figures in these notes is given as a value.", "Optical spectrum by independent particles, in the DFT code with r²SCAN+rVV10, without excitons, local fields, phonons or spin–orbit coupling. Every transition is moved up by 0.28 eV, which makes the least direct gap 0.37 eV, as in HSE06. That is also its band gap.", "The transition across r²SCAN+rVV10's least direct gap, at Γ, is forbidden or nearly so: its Kane energy 2|p|²/m is under 0.01 eV. The first one at that point whose mean Kane energy is 1 eV or more lies 1.75 eV higher.", "Averaged over polarisations, absorption reaches 1 per μm (10⁴ cm⁻¹) at 1.12 eV, which is 0.75 eV above the band gap of 0.37 eV, and 10 per μm at 2.23 eV. At 589 nm (2.10 eV) it is 8.0 per μm. Direct absorption that is under 1 per μm, but can still matter in a thick piece, begins at the least direct gap of 0.37 eV.", "Some polarisation reaches 1 per μm at 1.09 eV, and at 1.41 eV all of them do, a spread of 0.32 eV. By axis, it is first reached at 1.30 eV along a, 1.41 eV along b and 1.09 eV along c.", "Up to 7 eV, the mean ε₂, smoothed by 0.1 eV, has a peak of 13 at 3.9 eV.", "With the ions held, the mean permittivity is 9.03 in the static limit, for a long-wave index of 3.01 and a birefringence of 0.262. At 589 nm the mean refractive index is 3.54 (3.47 along a, 3.43 along b and 3.72 along c), with a birefringence of 0.290. That photon's energy lies above the direct gap, so the index there is the real part of a complex one, and can change fast with the wavelength. The mean index rises by 0.3688 from 656 to 486 nm, for an Abbe number of 6.9, which doesn't count, since the crystal absorbs at or near those wavelengths.", "Sunlight (AM1.5G) offers 67.3 mA/cm² above the band gap of 0.37 eV, of which a film 500 nm thick on a mirror, with no reflection at its front, absorbs 47.6. With only the radiative loss of a perfect absorber with that gap, the film's efficiency would be 5.5%.", "The shift exceeds the gap that it corrects, so the strength of the absorption near the edge is uncertain. Local fields, which are strong in a molecule or a molecular ion, would lower the index most along its bonds, and can halve the birefringence. If p, d or f levels of Sb form a band edge, spin–orbit coupling mixes them, which can brighten a weak or forbidden transition, though not one that parity forbids, and can shrink the spread between polarisations.", "The remaining notes are on the crystal's structure and ground state.", "In r²SCAN+rVV10, a gap as narrow as this crystal's is often half the real one, or less.", "Spin–orbit coupling takes the ground state's density of states at the Fermi level from 0.00 to 0.02 per eV per atom."], "on_the_method": {"known_error": "Our tests don't cover a spectrum that fails its checks."}}, "run_times": {"this_property": ["HSE06 single point with band energies, 4 runs (26 atoms, 10 k-points): from 32 s (bands at 2 k-points) to 59 s (bands at 5 k-points) on 32 vCPUs (AMD EPYC), summing to 2.9 min.", "r²SCAN+rVV10 single point with independent-particle optics (26 atoms, 80 k-points, 354 bands, k·p interpolation between the k-points): 2.5 min on 16 vCPUs (AMD EPYC).", "r²SCAN+rVV10 single point with independent-particle optics (26 atoms, 80 k-points, 1 k-point for the optics, 85 empty bands): 76 s on 16 vCPUs (AMD EPYC).", "Together these used 2.5 vCPU-hours."]}}